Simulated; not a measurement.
{"material": "amorphous Ba₂Sc₂O₅ on GaN", "family": "amorphous insulators on GaN and silicon carbide", "design": {"channel": "GaN", "host": "Ba", "guest": "Sc", "share": 0.5, "nitrogen": 0}, "what": "one periodic stack of amorphous Ba₂Sc₂O₅ and GaN(0001), with two interfaces", "formula": "Ba22Ga120Sc22H18N120O64", "method": "Quenched from the melt with the learned potential PET-MAD, and partly relaxed in r²SCAN with the channel's inner planes held. The barriers use this stack's line-up, HSE06 edges for the channel, and dielectric-dependent PBE0 edges for the vibrating glass. The channel is two mirrored halves, whose backs are capped with hydrogen and face each other across a gap.", "check_against_measurements": {"summary": "Barriers for holes were compared with 18 photoemission values from three groups, mostly of simple oxides on GaN. A change of insulator within one group's values was 0.63 eV off, against 1.03 eV for predicting no change, but among the metal oxides alone it was hardly better than predicting no change. Barriers for electrons failed the same check (1.6 eV off, no better than no change), and oxynitrides, the interface's own dipole and the other properties are unchecked.", "properties": {"barrier for holes": {"bar": "missed, with an error in a change of 0.63 eV, where 0.5 was allowed and predicting no change gives 1.03", "least_change_taken_as_resolved": "0.65 eV"}}, "failed": {"barrier for electrons": "an error in a change of 1.63 eV, against a bar of 0.50 and 1.60 for predicting no change"}}, "known_limit": "Against 12 measured cases on GaN and SiC, ten of this method's conduction edges were within about 0.8 eV, as often high as low. MgO's was about 3 eV too low, and that of an oxide of Al and Ti 1.5 eV too high. So a change in the barrier for electrons between insulators was no better than predicting none.", "caveats": ["By our own rule, a cell is partly crystallised if its cations' strongest Bragg peak is over half a perfect crystal's. Glassy ones have 0.15 to 0.4 of it, and some lie between.", "The hybrid's gaps of these glasses can miss those of real films by about 2 eV either way. Silica's is 9.9 eV against a measured 8.9 (Afanas'ev and Stesmans, 2000), and MgO's barriers on GaN are 2.3 eV for holes and 0.1 for electrons, against a measured 1.2 and 2.8 (Supardan and colleagues, 2019)."], "quench_ps": 13.8, "partly_crystallised": false, "strongest_bragg_peak_of_the_cations": 0.2, "barriers_ev": {"electrons": 1.406, "holes": 0.178}, "r2scan_gap_at_one_k_point_ev": 1.85, "largest_force_left_ev_angstrom": 0.483, "structure_from_learned_potential": {"lattice_angstrom": [[9.567, 5.524, 0.0], [-9.567, 5.524, 0.0], [0.0, 0.0, 49.737]], "sites_fractional": [["Ga", 0.005, 0.5143, 0.5663], ["Ga", 0.1752, 0.8398, 0.5649], ["Ga", 0.9974, 0.9937, 0.565], ["Ga", 0.1644, 0.3284, 0.5683], ["Ga", 0.3458, 0.6639, 0.5661], ["Ga", 0.3379, 0.1692, 0.5637], ["Ga", 0.494, 0.4986, 0.5539], ["Ga", 0.6642, 0.8348, 0.5554], ["Ga", 0.505, 0.0051, 0.5669], ["Ga", 0.6683, 0.3362, 0.5647], ["Ga", 0.8281, 0.6645, 0.5629], ["Ga", 0.8364, 0.1849, 0.5667], ["N", 0.1785, 0.6719, 0.5531], ["N", 0.3402, 0.0043, 0.5514], ["N", 0.1637, 0.1631, 0.5523], ["N", 0.3241, 0.4917, 0.5504], ["N", 0.4988, 0.8363, 0.5504], ["N", 0.5028, 0.3358, 0.55], ["N", 0.6631, 0.6669, 0.5489], ["N", 0.8338, 0.0061, 0.5536], ["N", 0.6675, 0.1698, 0.5515], ["N", 0.8344, 0.5025, 0.5508], ["N", 0.0003, 0.8308, 0.5512], ["N", 0.0066, 0.3434, 0.5533], ["Ga", 0.1675, 0.6671, 0.5131], ["Ga", 0.3343, 1.0, 0.5123], ["Ga", 0.1667, 0.1671, 0.5128], ["Ga", 0.328, 0.4987, 0.511], ["Ga", 0.4965, 0.834, 0.5112], ["Ga", 0.5007, 0.3304, 0.5106], ["Ga", 0.6686, 0.667, 0.5092], ["Ga", 0.8367, 0.0045, 0.5118], ["Ga", 0.6665, 0.1663, 0.5125], ["Ga", 0.8339, 0.4995, 0.512], ["Ga", 0.0012, 0.8335, 0.5121], ["Ga", 0.0015, 0.3355, 0.5133], ["N", 0.0, 0.5, 0.499], ["N", 0.1667, 0.8333, 0.499], ["N", 0.0, 0.0, 0.499], ["N", 0.1667, 0.3333, 0.499], ["N", 0.3333, 0.6667, 0.499], ["N", 0.3333, 0.1667, 0.499], ["N", 0.5, 0.5, 0.499], ["N", 0.6667, 0.8333, 0.499], ["N", 0.5, 0.0, 0.499], ["N", 0.6667, 0.3333, 0.499], ["N", 0.8333, 0.6667, 0.499], ["N", 0.8333, 0.1667, 0.499], ["Ga", 0.0, 0.5, 0.4597], ["Ga", 0.1667, 0.8333, 0.4597], ["Ga", 0.0, 0.0, 0.4597], ["Ga", 0.1667, 0.3333, 0.4597], ["Ga", 0.3333, 0.6667, 0.4597], ["Ga", 0.3333, 0.1667, 0.4597], ["Ga", 0.5, 0.5, 0.4597], ["Ga", 0.6667, 0.8333, 0.4597], ["Ga", 0.5, 0.0, 0.4597], ["Ga", 0.6667, 0.3333, 0.4597], ["Ga", 0.8333, 0.6667, 0.4597], ["Ga", 0.8333, 0.1667, 0.4597], ["N", 0.1667, 0.6667, 0.4468], ["N", 0.3333, 1.0, 0.4468], ["N", 0.1667, 0.1667, 0.4468], ["N", 0.3333, 0.5, 0.4468], ["N", 0.5, 0.8333, 0.4468], ["N", 0.5, 0.3333, 0.4468], ["N", 0.6667, 0.6667, 0.4468], ["N", 0.8333, 1.0, 0.4468], ["N", 0.6667, 0.1667, 0.4468], ["N", 0.8333, 0.5, 0.4468], ["N", 0.0, 0.8333, 0.4468], ["N", 1.0, 0.3333, 0.4468], ["Ga", 0.1667, 0.6667, 0.4075], ["Ga", 0.3333, 1.0, 0.4075], ["Ga", 0.1667, 0.1667, 0.4075], ["Ga", 0.3333, 0.5, 0.4075], ["Ga", 0.5, 0.8333, 0.4075], ["Ga", 0.5, 0.3333, 0.4075], ["Ga", 0.6667, 0.6667, 0.4075], ["Ga", 0.8333, 1.0, 0.4075], ["Ga", 0.6667, 0.1667, 0.4075], ["Ga", 0.8333, 0.5, 0.4075], ["Ga", 0.0, 0.8333, 0.4075], ["Ga", 1.0, 0.3333, 0.4075], ["N", 0.0, 0.5, 0.3946], ["N", 0.1667, 0.8333, 0.3946], ["N", 0.0, 0.0, 0.3946], ["N", 0.1667, 0.3333, 0.3946], ["N", 0.3333, 0.6667, 0.3946], ["N", 0.3333, 0.1667, 0.3946], ["N", 0.5, 0.5, 0.3946], ["N", 0.6667, 0.8333, 0.3946], ["N", 0.5, 0.0, 0.3946], ["N", 0.6667, 0.3333, 0.3946], ["N", 0.8333, 0.6667, 0.3946], ["N", 0.8333, 0.1667, 0.3946], ["Ga", 0.0, 0.5, 0.3552], ["Ga", 0.1667, 0.8333, 0.3552], ["Ga", 0.0, 0.0, 0.3552], ["Ga", 0.1667, 0.3333, 0.3552], ["Ga", 0.3333, 0.6667, 0.3552], ["Ga", 0.3333, 0.1667, 0.3552], ["Ga", 0.5, 0.5, 0.3552], ["Ga", 0.6667, 0.8333, 0.3552], ["Ga", 0.5, 0.0, 0.3552], ["Ga", 0.6667, 0.3333, 0.3552], ["Ga", 0.8333, 0.6667, 0.3552], ["Ga", 0.8333, 0.1667, 0.3552], ["N", 0.1667, 0.6667, 0.3424], ["N", 0.3333, 1.0, 0.3424], ["N", 0.1667, 0.1667, 0.3424], ["N", 0.3333, 0.5, 0.3424], ["N", 0.5, 0.8333, 0.3424], ["N", 0.5, 0.3333, 0.3424], ["N", 0.6667, 0.6667, 0.3424], ["N", 0.8333, 1.0, 0.3424], ["N", 0.6667, 0.1667, 0.3424], ["N", 0.8333, 0.5, 0.3424], ["N", 0.0, 0.8333, 0.3424], ["N", 1.0, 0.3333, 0.3424], ["H", 0.3333, 1.0, 0.3219], ["H", 0.1667, 0.1667, 0.3219], ["H", 0.3333, 0.5, 0.3219], ["H", 0.5, 0.8333, 0.3219], ["H", 0.6667, 0.6667, 0.3219], ["H", 0.6667, 0.1667, 0.3219], ["H", 0.8333, 0.5, 0.3219], ["H", 0.0, 0.8333, 0.3219], ["H", 1.0, 0.3333, 0.3219], ["Ga", 0.0033, 0.507, 0.0012], ["Ga", 0.1722, 0.837, 0.999], ["Ga", 0.0026, 0.0054, 0.0075], ["Ga", 0.1636, 0.3341, 0.9972], ["Ga", 0.3377, 0.6706, 0.9997], ["Ga", 0.3338, 0.1659, 0.9976], ["Ga", 0.5006, 0.5036, 0.9961], ["Ga", 0.6722, 0.8363, 0.9987], ["Ga", 0.5033, 0.0025, 0.001], ["Ga", 0.6655, 0.3357, 1.0], ["Ga", 0.8319, 0.6677, 0.0087], ["Ga", 0.833, 0.1722, 0.0009], ["N", 0.1713, 0.672, 0.0133], ["N", 0.3342, 0.0023, 0.013], ["N", 0.1699, 0.1713, 0.0125], ["N", 0.3328, 0.4994, 0.0111], ["N", 0.5063, 0.8358, 0.0127], ["N", 0.4973, 0.3366, 0.0113], ["N", 0.6646, 0.6669, 0.0132], ["N", 0.8345, 0.0036, 0.0133], ["N", 0.6672, 0.171, 0.014], ["N", 0.8343, 0.5022, 0.0139], ["N", 0.0022, 0.8359, 0.0127], ["N", 0.0018, 0.3381, 0.013], ["Ga", 0.1681, 0.6675, 0.0522], ["Ga", 0.334, 0.0011, 0.052], ["Ga", 0.1705, 0.1706, 0.0526], ["Ga", 0.3333, 0.4997, 0.051], ["Ga", 0.5002, 0.8336, 0.052], ["Ga", 0.4994, 0.3342, 0.051], ["Ga", 0.6627, 0.6659, 0.0529], ["Ga", 0.8311, 0.0003, 0.0531], ["Ga", 0.6663, 0.1671, 0.0526], ["Ga", 0.8332, 0.4972, 0.0535], ["Ga", 0.0027, 0.834, 0.0539], ["Ga", 0.0011, 0.3338, 0.0521], ["N", 0.0, 0.5, 0.0651], ["N", 0.1667, 0.8333, 0.0651], ["N", 0.0, 0.0, 0.0651], ["N", 0.1667, 0.3333, 0.0651], ["N", 0.3333, 0.6667, 0.0651], ["N", 0.3333, 0.1667, 0.0651], ["N", 0.5, 0.5, 0.0651], ["N", 0.6667, 0.8333, 0.0651], ["N", 0.5, 0.0, 0.0651], ["N", 0.6667, 0.3333, 0.0651], ["N", 0.8333, 0.6667, 0.0651], ["N", 0.8333, 0.1667, 0.0651], ["Ga", 0.0, 0.5, 0.1044], ["Ga", 0.1667, 0.8333, 0.1044], ["Ga", 0.0, 0.0, 0.1044], ["Ga", 0.1667, 0.3333, 0.1044], ["Ga", 0.3333, 0.6667, 0.1044], ["Ga", 0.3333, 0.1667, 0.1044], ["Ga", 0.5, 0.5, 0.1044], ["Ga", 0.6667, 0.8333, 0.1044], ["Ga", 0.5, 0.0, 0.1044], ["Ga", 0.6667, 0.3333, 0.1044], ["Ga", 0.8333, 0.6667, 0.1044], ["Ga", 0.8333, 0.1667, 0.1044], ["N", 0.1667, 0.6667, 0.1173], ["N", 0.3333, 1.0, 0.1173], ["N", 0.1667, 0.1667, 0.1173], ["N", 0.3333, 0.5, 0.1173], ["N", 0.5, 0.8333, 0.1173], ["N", 0.5, 0.3333, 0.1173], ["N", 0.6667, 0.6667, 0.1173], ["N", 0.8333, 1.0, 0.1173], ["N", 0.6667, 0.1667, 0.1173], ["N", 0.8333, 0.5, 0.1173], ["N", 0.0, 0.8333, 0.1173], ["N", 1.0, 0.3333, 0.1173], ["Ga", 0.1667, 0.6667, 0.1567], ["Ga", 0.3333, 1.0, 0.1567], ["Ga", 0.1667, 0.1667, 0.1567], ["Ga", 0.3333, 0.5, 0.1567], ["Ga", 0.5, 0.8333, 0.1567], ["Ga", 0.5, 0.3333, 0.1567], ["Ga", 0.6667, 0.6667, 0.1567], ["Ga", 0.8333, 1.0, 0.1567], ["Ga", 0.6667, 0.1667, 0.1567], ["Ga", 0.8333, 0.5, 0.1567], ["Ga", 0.0, 0.8333, 0.1567], ["Ga", 1.0, 0.3333, 0.1567], ["N", 0.0, 0.5, 0.1695], ["N", 0.1667, 0.8333, 0.1695], ["N", 0.0, 0.0, 0.1695], ["N", 0.1667, 0.3333, 0.1695], ["N", 0.3333, 0.6667, 0.1695], ["N", 0.3333, 0.1667, 0.1695], ["N", 0.5, 0.5, 0.1695], ["N", 0.6667, 0.8333, 0.1695], ["N", 0.5, 0.0, 0.1695], ["N", 0.6667, 0.3333, 0.1695], ["N", 0.8333, 0.6667, 0.1695], ["N", 0.8333, 0.1667, 0.1695], ["Ga", 0.0, 0.5, 0.2089], ["Ga", 0.1667, 0.8333, 0.2089], ["Ga", 0.0, 0.0, 0.2089], ["Ga", 0.1667, 0.3333, 0.2089], ["Ga", 0.3333, 0.6667, 0.2089], ["Ga", 0.3333, 0.1667, 0.2089], ["Ga", 0.5, 0.5, 0.2089], ["Ga", 0.6667, 0.8333, 0.2089], ["Ga", 0.5, 0.0, 0.2089], ["Ga", 0.6667, 0.3333, 0.2089], ["Ga", 0.8333, 0.6667, 0.2089], ["Ga", 0.8333, 0.1667, 0.2089], ["N", 0.1667, 0.6667, 0.2217], ["N", 0.3333, 1.0, 0.2217], ["N", 0.1667, 0.1667, 0.2217], ["N", 0.3333, 0.5, 0.2217], ["N", 0.5, 0.8333, 0.2217], ["N", 0.5, 0.3333, 0.2217], ["N", 0.6667, 0.6667, 0.2217], ["N", 0.8333, 1.0, 0.2217], ["N", 0.6667, 0.1667, 0.2217], ["N", 0.8333, 0.5, 0.2217], ["N", 0.0, 0.8333, 0.2217], ["N", 1.0, 0.3333, 0.2217], ["H", 0.3333, 1.0, 0.2422], ["H", 0.1667, 0.1667, 0.2422], ["H", 0.3333, 0.5, 0.2422], ["H", 0.5, 0.8333, 0.2422], ["H", 0.6667, 0.6667, 0.2422], ["H", 0.6667, 0.1667, 0.2422], ["H", 0.8333, 0.5, 0.2422], ["H", 0.0, 0.8333, 0.2422], ["H", 1.0, 0.3333, 0.2422], ["O", 0.0268, 0.1987, 0.68], ["Ba", 0.2882, 0.0984, 0.8241], ["Ba", 0.6775, 0.2688, 0.8762], ["O", 0.5583, 0.166, 0.8322], ["O", 0.1984, 0.2169, 0.8767], ["O", 0.9887, 0.9724, 0.6028], ["O", 0.9876, 0.3498, 0.8583], ["O", 0.2295, 0.3349, 0.7554], ["Sc", 0.9115, 0.2777, 0.6919], ["Sc", 0.6659, 0.1948, 0.9435], ["O", 0.9487, 0.6178, 0.8932], ["Sc", 0.1874, 0.6796, 0.9427], ["O", 0.1727, 0.3047, 0.605], ["Sc", 0.2629, 0.684, 0.7087], ["Sc", 0.3929, 0.7714, 0.8893], ["Ba", 0.8509, 0.0166, 0.9288], ["O", 0.8342, 0.2825, 0.9177], ["Ba", 0.2029, 0.4128, 0.654], ["O", 0.5278, 0.8634, 0.8589], ["O", 0.4647, 0.4045, 0.6643], ["O", 0.7525, 0.4681, 0.6499], ["Ba", 0.1013, 0.6774, 0.8233], ["O", 0.6268, 0.4709, 0.8879], ["O", 0.5744, 0.8509, 0.6581], ["Ba", 0.8577, 0.304, 0.8087], ["O", 0.8269, 0.5112, 0.84], ["O", 0.5045, 0.1526, 0.9185], ["O", 0.6853, 0.7011, 0.8475], ["Sc", 0.6427, 0.4699, 0.6873], ["O", 0.3499, 0.6888, 0.9625], ["Ba", 0.6835, 0.262, 0.7381], ["O", 0.2221, 0.6554, 0.8662], ["Sc", 0.981, 0.7755, 0.6155], ["O", 0.2894, 0.837, 0.915], ["O", 0.3782, 0.3815, 0.8136], ["O", 0.5364, 0.3675, 0.7201], ["Sc", 0.7912, 0.6187, 0.8686], ["Ba", 0.337, 0.3346, 0.9281], ["O", 0.174, 0.8589, 0.6015], ["O", 0.1676, 0.6505, 0.743], ["O", 0.6817, 0.354, 0.9637], ["O", 0.5126, 0.0197, 0.9643], ["Ba", 0.8787, 0.9143, 0.6866], ["Ba", 0.4192, 0.4873, 0.8615], ["O", 0.1281, 0.5067, 0.9192], ["Ba", 0.3321, 0.7823, 0.6291], ["O", 0.2146, 0.0802, 0.6521], ["Ba", 0.4028, 0.7802, 0.7729], ["Sc", 0.5438, 0.9434, 0.6881], ["Sc", 0.9412, 0.5693, 0.6705], ["O", 0.0553, 0.1758, 0.8162], ["O", 0.3405, 0.892, 0.8081], ["Sc", 0.206, 0.34, 0.7949], ["Sc", 0.1775, 0.9068, 0.675], ["O", 0.3564, 0.1926, 0.6], ["Ba", 0.5605, 0.5113, 0.6199], ["Ba", 0.4903, 0.1762, 0.6404], ["O", 0.1381, 0.4736, 0.7888], ["Sc", 0.526, 0.9767, 0.8265], ["O", 0.5201, 0.99, 0.6029], ["Ba", 0.8264, 0.8965, 0.8089], ["Ba", 0.0907, 0.9004, 0.888], ["O", 0.1326, 0.3094, 0.9608], ["Ba", 0.6501, 0.4922, 0.8038], ["Sc", 0.8428, 0.388, 0.6212], ["O", 0.9809, 0.7754, 0.6548], ["O", 0.7152, 0.1262, 0.6922], ["Sc", 0.033, 0.195, 0.8566], ["O", 0.8371, 0.4734, 0.7028], ["O", 0.7326, 0.6997, 0.7717], ["O", 0.6073, 0.8778, 0.9124], ["O", 0.8407, 0.219, 0.603], ["O", 0.7013, 0.8301, 0.9629], ["O", 0.3108, 0.1422, 0.9613], ["Ba", 0.7696, 0.5754, 0.9338], ["O", 0.4116, 0.6508, 0.5992], ["O", 0.6661, 0.3498, 0.6009], ["Sc", 0.6968, 0.8435, 0.876], ["O", 0.6491, 0.9783, 0.7984], ["O", 0.1732, 0.8355, 0.9624], ["O", 0.1015, 0.9434, 0.7067], ["O", 0.7195, 0.6615, 0.7016], ["Sc", 0.3585, 0.0069, 0.9422], ["Sc", 0.5197, 0.715, 0.9404], ["O", 0.3887, 0.9699, 0.6748], ["O", 0.8211, 0.7879, 0.8988], ["O", 0.941, 0.3053, 0.7317], ["O", 0.8023, 0.4362, 0.774], ["O", 0.4638, 0.8147, 0.7206], ["O", 0.4244, 0.6175, 0.9054], ["O", 0.0723, 0.8775, 0.8404], ["O", 0.7954, 0.6857, 0.5982], ["O", 0.9891, 0.5566, 0.6023], ["O", 0.9631, 0.4075, 0.6568], ["Ba", 0.7329, 0.972, 0.6206], ["O", 0.0088, 0.5274, 0.9644], ["Sc", 0.1742, 0.1273, 0.6169], ["Sc", 0.1229, 0.4392, 0.7459], ["Ba", 0.9153, 0.6572, 0.7424], ["O", 0.5155, 0.5359, 0.9594], ["O", 0.8276, 0.1782, 0.9646], ["Sc", 0.992, 0.361, 0.9449], ["Sc", 0.0479, 0.512, 0.8839], ["Ba", 0.2598, 0.2313, 0.7092], ["Ba", 0.5376, 0.5944, 0.7363], ["O", 0.1555, 0.6996, 0.6775], ["O", 0.8578, 0.0246, 0.8669], ["O", 0.2395, 0.4971, 0.7083]]}, "structure_after_r2scan": {"lattice_angstrom": [[9.567, 5.524, 0.0], [-9.567, 5.524, 0.0], [0.0, 0.0, 49.737]], "sites_fractional": [["Ga", 0.002, 0.5102, 0.5658], ["Ga", 0.177, 0.8386, 0.5647], ["Ga", 0.9966, 0.9915, 0.566], ["Ga", 0.1589, 0.3234, 0.5675], ["Ga", 0.3457, 0.6596, 0.5623], ["Ga", 0.333, 0.1683, 0.5642], ["Ga", 0.4902, 0.5066, 0.5602], ["Ga", 0.6554, 0.8272, 0.5604], ["Ga", 0.5049, 0.0043, 0.5663], ["Ga", 0.6626, 0.3366, 0.5647], ["Ga", 0.8273, 0.6632, 0.5632], ["Ga", 0.8305, 0.1793, 0.5662], ["N", 0.1768, 0.6688, 0.5527], ["N", 0.3396, 0.0051, 0.5514], ["N", 0.1594, 0.1598, 0.5519], ["N", 0.3175, 0.4845, 0.5492], ["N", 0.4977, 0.8367, 0.5496], ["N", 0.497, 0.34, 0.5514], ["N", 0.6629, 0.6665, 0.5496], ["N", 0.8288, 0.0003, 0.5548], ["N", 0.6644, 0.1707, 0.5511], ["N", 0.8325, 0.5007, 0.5508], ["N", 0.0011, 0.8296, 0.5516], ["N", 0.0017, 0.3392, 0.5528], ["Ga", 0.1674, 0.6667, 0.5128], ["Ga", 0.3348, 0.0007, 0.5125], ["Ga", 0.1659, 0.1665, 0.5128], ["Ga", 0.3298, 0.4971, 0.5108], ["Ga", 0.499, 0.8349, 0.511], ["Ga", 0.4999, 0.3333, 0.512], ["Ga", 0.667, 0.6664, 0.5105], ["Ga", 0.8342, 0.0018, 0.5128], ["Ga", 0.666, 0.1668, 0.5125], ["Ga", 0.8334, 0.4994, 0.5121], ["Ga", 0.0009, 0.8334, 0.5125], ["Ga", 0.0013, 0.335, 0.5133], ["N", 0.0, 0.5, 0.499], ["N", 0.1667, 0.8333, 0.499], ["N", 0.0, 0.0, 0.499], ["N", 0.1667, 0.3333, 0.499], ["N", 0.3333, 0.6667, 0.499], ["N", 0.3333, 0.1667, 0.499], ["N", 0.5, 0.5, 0.499], ["N", 0.6667, 0.8333, 0.499], ["N", 0.5, 0.0, 0.499], ["N", 0.6667, 0.3333, 0.499], ["N", 0.8333, 0.6667, 0.499], ["N", 0.8333, 0.1667, 0.499], ["Ga", 0.0, 0.5, 0.4597], ["Ga", 0.1667, 0.8333, 0.4597], ["Ga", 0.0, 0.0, 0.4597], ["Ga", 0.1667, 0.3333, 0.4597], ["Ga", 0.3333, 0.6667, 0.4597], ["Ga", 0.3333, 0.1667, 0.4597], ["Ga", 0.5, 0.5, 0.4597], ["Ga", 0.6667, 0.8333, 0.4597], ["Ga", 0.5, 0.0, 0.4597], ["Ga", 0.6667, 0.3333, 0.4597], ["Ga", 0.8333, 0.6667, 0.4597], ["Ga", 0.8333, 0.1667, 0.4597], ["N", 0.1667, 0.6667, 0.4468], ["N", 0.3333, 1.0, 0.4468], ["N", 0.1667, 0.1667, 0.4468], ["N", 0.3333, 0.5, 0.4468], ["N", 0.5, 0.8333, 0.4468], ["N", 0.5, 0.3333, 0.4468], ["N", 0.6667, 0.6667, 0.4468], ["N", 0.8333, 1.0, 0.4468], ["N", 0.6667, 0.1667, 0.4468], ["N", 0.8333, 0.5, 0.4468], ["N", 0.0, 0.8333, 0.4468], ["N", 1.0, 0.3333, 0.4468], ["Ga", 0.1667, 0.6667, 0.4075], ["Ga", 0.3333, 1.0, 0.4075], ["Ga", 0.1667, 0.1667, 0.4075], ["Ga", 0.3333, 0.5, 0.4075], ["Ga", 0.5, 0.8333, 0.4075], ["Ga", 0.5, 0.3333, 0.4075], ["Ga", 0.6667, 0.6667, 0.4075], ["Ga", 0.8333, 1.0, 0.4075], ["Ga", 0.6667, 0.1667, 0.4075], ["Ga", 0.8333, 0.5, 0.4075], ["Ga", 0.0, 0.8333, 0.4075], ["Ga", 1.0, 0.3333, 0.4075], ["N", 0.0, 0.5, 0.3946], ["N", 0.1667, 0.8333, 0.3946], ["N", 0.0, 0.0, 0.3946], ["N", 0.1667, 0.3333, 0.3946], ["N", 0.3333, 0.6667, 0.3946], ["N", 0.3333, 0.1667, 0.3946], ["N", 0.5, 0.5, 0.3946], ["N", 0.6667, 0.8333, 0.3946], ["N", 0.5, 0.0, 0.3946], ["N", 0.6667, 0.3333, 0.3946], ["N", 0.8333, 0.6667, 0.3946], ["N", 0.8333, 0.1667, 0.3946], ["Ga", 0.0, 0.5, 0.3552], ["Ga", 0.1667, 0.8333, 0.3552], ["Ga", 0.0, 0.0, 0.3552], ["Ga", 0.1667, 0.3333, 0.3552], ["Ga", 0.3333, 0.6667, 0.3552], ["Ga", 0.3333, 0.1667, 0.3552], ["Ga", 0.5, 0.5, 0.3552], ["Ga", 0.6667, 0.8333, 0.3552], ["Ga", 0.5, 0.0, 0.3552], ["Ga", 0.6667, 0.3333, 0.3552], ["Ga", 0.8333, 0.6667, 0.3552], ["Ga", 0.8333, 0.1667, 0.3552], ["N", 0.1667, 0.6667, 0.3424], ["N", 0.3333, 1.0, 0.3424], ["N", 0.1667, 0.1667, 0.3424], ["N", 0.3333, 0.5, 0.3424], ["N", 0.5, 0.8333, 0.3424], ["N", 0.5, 0.3333, 0.3424], ["N", 0.6667, 0.6667, 0.3424], ["N", 0.8333, 1.0, 0.3424], ["N", 0.6667, 0.1667, 0.3424], ["N", 0.8333, 0.5, 0.3424], ["N", 0.0, 0.8333, 0.3424], ["N", 1.0, 0.3333, 0.3424], ["H", 0.3333, 1.0, 0.3219], ["H", 0.1667, 0.1667, 0.3219], ["H", 0.3333, 0.5, 0.3219], ["H", 0.5, 0.8333, 0.3219], ["H", 0.6667, 0.6667, 0.3219], ["H", 0.6667, 0.1667, 0.3219], ["H", 0.8333, 0.5, 0.3219], ["H", 0.0, 0.8333, 0.3219], ["H", 1.0, 0.3333, 0.3219], ["Ga", 0.0024, 0.5046, 0.0015], ["Ga", 0.1726, 0.8349, 0.9988], ["Ga", 0.0023, 0.0037, 0.0064], ["Ga", 0.1631, 0.3314, 0.998], ["Ga", 0.3378, 0.6681, 0.9995], ["Ga", 0.3331, 0.1626, 0.9966], ["Ga", 0.4988, 0.4991, 0.9958], ["Ga", 0.6711, 0.8332, 0.9982], ["Ga", 0.5024, 0.0002, 0.0003], ["Ga", 0.6651, 0.3322, 0.9992], ["Ga", 0.8306, 0.6656, 0.0071], ["Ga", 0.8314, 0.1678, 0.0002], ["N", 0.1715, 0.6699, 0.0133], ["N", 0.3344, 0.0003, 0.0129], ["N", 0.1703, 0.1685, 0.0126], ["N", 0.3326, 0.4975, 0.0114], ["N", 0.5058, 0.834, 0.0125], ["N", 0.4973, 0.333, 0.0111], ["N", 0.6634, 0.664, 0.013], ["N", 0.834, 0.0007, 0.0131], ["N", 0.6668, 0.168, 0.0137], ["N", 0.833, 0.5004, 0.0137], ["N", 0.0018, 0.8339, 0.0124], ["N", 0.9995, 0.3346, 0.0131], ["Ga", 0.1684, 0.6674, 0.0521], ["Ga", 0.3342, 0.0011, 0.0516], ["Ga", 0.1704, 0.1699, 0.0522], ["Ga", 0.3334, 0.4996, 0.0509], ["Ga", 0.5003, 0.8336, 0.0516], ["Ga", 0.4992, 0.3335, 0.0506], ["Ga", 0.663, 0.6656, 0.0524], ["Ga", 0.8312, 0.0001, 0.0526], ["Ga", 0.6662, 0.1668, 0.0522], ["Ga", 0.8328, 0.4975, 0.053], ["Ga", 0.0023, 0.8336, 0.0533], ["Ga", 0.0004, 0.3332, 0.0519], ["N", 0.0, 0.5, 0.0651], ["N", 0.1667, 0.8333, 0.0651], ["N", 0.0, 0.0, 0.0651], ["N", 0.1667, 0.3333, 0.0651], ["N", 0.3333, 0.6667, 0.0651], ["N", 0.3333, 0.1667, 0.0651], ["N", 0.5, 0.5, 0.0651], ["N", 0.6667, 0.8333, 0.0651], ["N", 0.5, 0.0, 0.0651], ["N", 0.6667, 0.3333, 0.0651], ["N", 0.8333, 0.6667, 0.0651], ["N", 0.8333, 0.1667, 0.0651], ["Ga", 0.0, 0.5, 0.1044], ["Ga", 0.1667, 0.8333, 0.1044], ["Ga", 0.0, 0.0, 0.1044], ["Ga", 0.1667, 0.3333, 0.1044], ["Ga", 0.3333, 0.6667, 0.1044], ["Ga", 0.3333, 0.1667, 0.1044], ["Ga", 0.5, 0.5, 0.1044], ["Ga", 0.6667, 0.8333, 0.1044], ["Ga", 0.5, 0.0, 0.1044], ["Ga", 0.6667, 0.3333, 0.1044], ["Ga", 0.8333, 0.6667, 0.1044], ["Ga", 0.8333, 0.1667, 0.1044], ["N", 0.1667, 0.6667, 0.1173], ["N", 0.3333, 1.0, 0.1173], ["N", 0.1667, 0.1667, 0.1173], ["N", 0.3333, 0.5, 0.1173], ["N", 0.5, 0.8333, 0.1173], ["N", 0.5, 0.3333, 0.1173], ["N", 0.6667, 0.6667, 0.1173], ["N", 0.8333, 1.0, 0.1173], ["N", 0.6667, 0.1667, 0.1173], ["N", 0.8333, 0.5, 0.1173], ["N", 0.0, 0.8333, 0.1173], ["N", 1.0, 0.3333, 0.1173], ["Ga", 0.1667, 0.6667, 0.1567], ["Ga", 0.3333, 1.0, 0.1567], ["Ga", 0.1667, 0.1667, 0.1567], ["Ga", 0.3333, 0.5, 0.1567], ["Ga", 0.5, 0.8333, 0.1567], ["Ga", 0.5, 0.3333, 0.1567], ["Ga", 0.6667, 0.6667, 0.1567], ["Ga", 0.8333, 1.0, 0.1567], ["Ga", 0.6667, 0.1667, 0.1567], ["Ga", 0.8333, 0.5, 0.1567], ["Ga", 0.0, 0.8333, 0.1567], ["Ga", 1.0, 0.3333, 0.1567], ["N", 0.0, 0.5, 0.1695], ["N", 0.1667, 0.8333, 0.1695], ["N", 0.0, 0.0, 0.1695], ["N", 0.1667, 0.3333, 0.1695], ["N", 0.3333, 0.6667, 0.1695], ["N", 0.3333, 0.1667, 0.1695], ["N", 0.5, 0.5, 0.1695], ["N", 0.6667, 0.8333, 0.1695], ["N", 0.5, 0.0, 0.1695], ["N", 0.6667, 0.3333, 0.1695], ["N", 0.8333, 0.6667, 0.1695], ["N", 0.8333, 0.1667, 0.1695], ["Ga", 0.0, 0.5, 0.2089], ["Ga", 0.1667, 0.8333, 0.2089], ["Ga", 0.0, 0.0, 0.2089], ["Ga", 0.1667, 0.3333, 0.2089], ["Ga", 0.3333, 0.6667, 0.2089], ["Ga", 0.3333, 0.1667, 0.2089], ["Ga", 0.5, 0.5, 0.2089], ["Ga", 0.6667, 0.8333, 0.2089], ["Ga", 0.5, 0.0, 0.2089], ["Ga", 0.6667, 0.3333, 0.2089], ["Ga", 0.8333, 0.6667, 0.2089], ["Ga", 0.8333, 0.1667, 0.2089], ["N", 0.1667, 0.6667, 0.2217], ["N", 0.3333, 1.0, 0.2217], ["N", 0.1667, 0.1667, 0.2217], ["N", 0.3333, 0.5, 0.2217], ["N", 0.5, 0.8333, 0.2217], ["N", 0.5, 0.3333, 0.2217], ["N", 0.6667, 0.6667, 0.2217], ["N", 0.8333, 1.0, 0.2217], ["N", 0.6667, 0.1667, 0.2217], ["N", 0.8333, 0.5, 0.2217], ["N", 0.0, 0.8333, 0.2217], ["N", 1.0, 0.3333, 0.2217], ["H", 0.3333, 1.0, 0.2422], ["H", 0.1667, 0.1667, 0.2422], ["H", 0.3333, 0.5, 0.2422], ["H", 0.5, 0.8333, 0.2422], ["H", 0.6667, 0.6667, 0.2422], ["H", 0.6667, 0.1667, 0.2422], ["H", 0.8333, 0.5, 0.2422], ["H", 0.0, 0.8333, 0.2422], ["H", 1.0, 0.3333, 0.2422], ["O", 0.0037, 0.1649, 0.6676], ["Ba", 0.2482, 0.0424, 0.8248], ["Ba", 0.6618, 0.2436, 0.8731], ["O", 0.507, 0.1091, 0.834], ["O", 0.1451, 0.1598, 0.8809], ["O", 0.9988, 0.9704, 0.6037], ["O", 0.959, 0.3112, 0.8574], ["O", 0.221, 0.2994, 0.7538], ["Sc", 0.8975, 0.2446, 0.6876], ["Sc", 0.6659, 0.1844, 0.9424], ["O", 0.9252, 0.5772, 0.8888], ["Sc", 0.1839, 0.6701, 0.9434], ["O", 0.1659, 0.3028, 0.6043], ["Sc", 0.2477, 0.6406, 0.7081], ["Sc", 0.3623, 0.7251, 0.8894], ["Ba", 0.8469, 0.0006, 0.9254], ["O", 0.8412, 0.2845, 0.9162], ["Ba", 0.1866, 0.413, 0.6515], ["O", 0.4929, 0.8081, 0.8585], ["O", 0.461, 0.3776, 0.6666], ["O", 0.7499, 0.4577, 0.6505], ["Ba", 0.0734, 0.6145, 0.825], ["O", 0.6116, 0.4454, 0.8817], ["O", 0.5761, 0.7988, 0.6544], ["Ba", 0.8309, 0.243, 0.8066], ["O", 0.7946, 0.4672, 0.8349], ["O", 0.507, 0.1433, 0.9178], ["O", 0.6619, 0.6698, 0.8454], ["Sc", 0.638, 0.4251, 0.6877], ["O", 0.35, 0.6825, 0.9624], ["Ba", 0.6622, 0.1951, 0.7351], ["O", 0.1972, 0.5995, 0.8674], ["Sc", 0.9926, 0.7662, 0.6152], ["O", 0.2791, 0.819, 0.9143], ["O", 0.3427, 0.3228, 0.8145], ["O", 0.5279, 0.3183, 0.7199], ["Sc", 0.7832, 0.5939, 0.8618], ["Ba", 0.3091, 0.3238, 0.9268], ["O", 0.1846, 0.8446, 0.6015], ["O", 0.1521, 0.6002, 0.7424], ["O", 0.6841, 0.3429, 0.9633], ["O", 0.5095, 0.0148, 0.9638], ["Ba", 0.8865, 0.8755, 0.6893], ["Ba", 0.4089, 0.4677, 0.8585], ["O", 0.1282, 0.4946, 0.9206], ["Ba", 0.3542, 0.7689, 0.6241], ["O", 0.2189, 0.0554, 0.6528], ["Ba", 0.3932, 0.7514, 0.7712], ["Sc", 0.5375, 0.8943, 0.6833], ["Sc", 0.9344, 0.5441, 0.6713], ["O", 0.0286, 0.1238, 0.8156], ["O", 0.3084, 0.8378, 0.808], ["Sc", 0.1775, 0.2845, 0.7932], ["Sc", 0.1839, 0.8771, 0.6727], ["O", 0.3358, 0.1732, 0.6006], ["Ba", 0.5882, 0.5514, 0.6286], ["Ba", 0.4864, 0.1575, 0.6368], ["O", 0.0928, 0.4031, 0.7869], ["Sc", 0.4923, 0.928, 0.8272], ["O", 0.5283, 0.9852, 0.602], ["Ba", 0.8033, 0.849, 0.8085], ["Ba", 0.0655, 0.8626, 0.8881], ["O", 0.1278, 0.3009, 0.9622], ["Ba", 0.6101, 0.4229, 0.8006], ["Sc", 0.8348, 0.3877, 0.6197], ["O", 0.9834, 0.7531, 0.6549], ["O", 0.7067, 0.0842, 0.6828], ["Sc", 0.002, 0.1543, 0.8559], ["O", 0.8277, 0.4154, 0.7015], ["O", 0.7002, 0.6425, 0.7705], ["O", 0.6002, 0.8593, 0.912], ["O", 0.8359, 0.223, 0.6018], ["O", 0.7004, 0.8231, 0.9627], ["O", 0.3084, 0.1352, 0.9606], ["Ba", 0.7312, 0.5371, 0.927], ["O", 0.4563, 0.6452, 0.5914], ["O", 0.6573, 0.3508, 0.6008], ["Sc", 0.6709, 0.8072, 0.8757], ["O", 0.6206, 0.9437, 0.798], ["O", 0.175, 0.8308, 0.9624], ["O", 0.1166, 0.9173, 0.7053], ["O", 0.7275, 0.6186, 0.7022], ["Sc", 0.356, 0.9993, 0.9406], ["Sc", 0.5192, 0.7035, 0.9402], ["O", 0.3914, 0.9263, 0.6678], ["O", 0.8035, 0.7624, 0.898], ["O", 0.9256, 0.2413, 0.7274], ["O", 0.7643, 0.364, 0.7712], ["O", 0.452, 0.7761, 0.7173], ["O", 0.4233, 0.5921, 0.9058], ["O", 0.0113, 0.8048, 0.8409], ["O", 0.8052, 0.6831, 0.5989], ["O", 0.9891, 0.5547, 0.6017], ["O", 0.9482, 0.3858, 0.6543], ["Ba", 0.7864, 0.0181, 0.6297], ["O", 0.0084, 0.5206, 0.965], ["Sc", 0.1691, 0.1279, 0.6208], ["Sc", 0.102, 0.386, 0.7438], ["Ba", 0.8865, 0.5881, 0.7442], ["O", 0.5086, 0.5226, 0.9594], ["O", 0.8243, 0.1661, 0.9637], ["Sc", 0.9881, 0.3519, 0.946], ["Sc", 0.0172, 0.4612, 0.8864], ["Ba", 0.2619, 0.2069, 0.7033], ["Ba", 0.52, 0.549, 0.7337], ["O", 0.1503, 0.6617, 0.6762], ["O", 0.8201, 0.9912, 0.8643], ["O", 0.2167, 0.4502, 0.7057]]}, "definitions": "The barrier for holes is the channel's valence edge less the insulator's, and that for electrons is the insulator's conduction edge less the channel's. By our own rule, the glass's valence edge passes over one filled level for every 20 anions, which in oxides usually puts it 0.2 to 0.7 eV under the highest, and with nitrogen can put it further. Its conduction edge passes over up to as many empty levels that are spread over fewer than ten atoms.", "run_times": ["r²SCAN and HSE06 on the channel's crystal (4 atoms): 11 s on 16 vCPUs (Intel Xeon).", "melt, quench and vibrations of the glass with PET-MAD, 6 runs (99 atoms): 822 to 1,920 s each on 4 vCPUs (AMD EPYC, Intel Xeon).", "r²SCAN relaxation of the glass in the DFT code, 6 runs (99 atoms): 348 to 1,163 s each on 16 vCPUs (Intel Xeon).", "levels of the glass in the DFT code, once with HSE06 and twice with dielectric-dependent PBE0, 6 runs (99 atoms): 363 to 711 s each on 16 vCPUs (AMD EPYC, Intel Xeon).", "melt and quench of the insulator on the channel with PET-MAD, 10 runs (276 atoms): 1,016 to 2,863 s each on 16 vCPUs (AMD EPYC, Intel Xeon).", "r²SCAN relaxation of the stack in the DFT code, 10 runs (366 atoms): 542 to 1,693 s each on 16 vCPUs (Intel Xeon)."]}